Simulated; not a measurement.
{"formula": "HoRh2Ge2", "space_group": "I4/mmm", "property": "plasma frequency and Fermi velocity", "method": {"name": "r²SCAN", "program": "Our DFT code and BoltzTraP2 26.3.1", "known_error": "In our tests on 28 metals, its plasma frequencies missed the measured ones by 13% in the median and were mostly too high, most of all in the magnets Fe and FeSn, at 1.7 and 2.6 times the measured."}, "notes": ["BoltzTraP2 interpolated the bands from 525 irreducible k-points. The sums over the Fermi surface are at 300 K, without spin–orbit coupling. The plasma frequency is Drude's, unscreened. All electrons are taken to have one mean free path λ, which isn't calculated. Correlations that make electrons heavier are left out.", "The remaining notes are on the crystal's structure and ground state.", "Ho is calculated as trivalent, with its 4f electrons held in the core, so their moment and levels are left out. Its PAW file is pslibrary's, regenerated with an added f projector that was set by agreement with VASP."], "values": {"plasma_frequency_eV": 4.14, "rms_fermi_velocity_1e5_m_per_s": 4.74, "resistivity_times_mean_free_path_1e-16_ohm_m2": 16.2, "lowest_plasma_frequency_eV": 3.47, "highest_plasma_frequency_eV": 5.24, "resistivity_times_mean_free_path_along_best_axis_1e-16_ohm_m2": 11.4, "resistivity_times_mean_free_path_along_worst_axis_1e-16_ohm_m2": 20.7}, "structure": {"cell": {"a": 4.097, "c": 10.261}, "sites": [["Ho", "2a", 0, 0, 0], ["Rh", "4d", 0, 0.5, 0.25], ["Ge", "4e", 0, 0, 0.3786]], "relaxed_in": "r²SCAN", "starting_structure": "a calculated one from the Materials Project"}, "ground_state": {"method": "r²SCAN", "program": "our DFT code", "energy_above_hull_meV_per_atom": 0, "magnetic_order_without_4f_moments": "none"}, "notes_on_the_results": {"notes": ["The plasma frequency is 3.47 eV in the ab plane and 5.24 along c, with a root mean square of 4.14. On their own k-mesh, these sums have 0.50 states per eV and atom at the Fermi level.", "The resistivity times λ is 20.7 × 10⁻¹⁶ Ω m² in the ab plane and 11.4 along c, with a harmonic mean of 16.2."]}, "run_times": {"this_property": ["Our DFT code, r²SCAN single point with band energies, 4 runs (5 atoms, 512 k-points): from 13 s (bands at 89 k-points) to 37 s (bands at 320 k-points) on 4 vCPUs, summing to 85 s.", "Our DFT code, r²SCAN single point with band energies (5 atoms, 512 k-points, bands at 525 k-points): 9 s on 16 vCPUs (AMD EPYC).", "BoltzTraP2, band interpolation and Boltzmann transport, 3 runs (5 atoms, 3 bands): from 7 s (89 irreducible k-points) to 8 s (525 irreducible k-points) on 4 vCPUs (Intel Xeon), summing to 22 s.", "Together these used 9.5 vCPU-minutes."]}}